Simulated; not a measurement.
{"material": "amorphous Ge₁₇Se₄₈Te₃₅", "nominal_atomic_percent": {"Ge": 17.0, "Se": 48.0, "Te": 35.0}, "how_its_cells_were_made": "A learned potential (a NEP) cooled 6 melts of about 100 atoms (starting temperature 1200 K) at 0.7 K/ps, under 0.3 GPa, and another, PET-MAD, annealed them. VASP, in r²SCAN+rVV10 without spin, then relaxed each glass's atoms and volume at 0 K. The melts were cooled under a load, which was chosen to bring six trial glasses near their measured densities. So fast a quench leaves more disorder than a real glass has, and the composition may really crystallise or unmix.", "cell": "Number 4 of 6. One cell's values scatter about the glass's.", "atoms_in_the_cell": {"Ge": 17, "Se": 48, "Te": 35}, "structure": {"method": "A learned potential's quench, last relaxed in r²SCAN+rVV10 by our DFT code.", "cubic_cell_side_angstrom": 14.794, "positions_angstrom": {"Ge": [[6.44, 3.09, 2.04], [9.5, 1.31, 6.68], [7.37, 9.02, 1.66], [4.69, 2.74, 10.61], [13.74, 4.81, 8.45], [10.12, 4.71, 7.83], [11.41, 12.35, 12.68], [1.15, 2.47, 10.56], [0.74, 1.66, 14.29], [13.41, 7.59, 12.07], [13.52, 3.66, 0.82], [0.11, 11.05, 12.15], [0.61, 8.92, 0.31], [5.78, 8.24, 13.32], [0.86, 6.91, 9.44], [8.34, 4.17, 4.8], [5.45, 6.28, 10.35]], "Se": [[4.6, 5.77, 8.14], [0.7, 6.46, 11.76], [12.21, 4.12, 6.78], [13.37, 7.16, 8.78], [6.24, 3.52, 5.62], [7.57, 13.34, 13.6], [13.44, 1.3, 0.59], [11.62, 4.86, 14.71], [1.54, 12.23, 10.63], [9.81, 3.34, 14.5], [0.82, 4.05, 14.55], [9.93, 2.44, 4.63], [5.97, 10.32, 12.11], [4.11, 2.53, 8.31], [11.42, 0.08, 7.28], [5.0, 0.68, 11.74], [8.0, 4.84, 2.54], [10.27, 10.38, 13.35], [8.85, 2.78, 8.45], [7.45, 6.54, 13.56], [6.08, 1.77, 4.03], [14.66, 10.31, 2.08], [6.53, 4.22, 10.97], [0.38, 2.03, 3.66], [2.39, 8.7, 9.37], [8.44, 11.22, 1.9], [13.72, 3.34, 10.34], [7.0, 8.81, 4.01], [7.08, 1.74, 0.18], [7.38, 13.24, 10.29], [11.11, 12.62, 10.33], [2.79, 3.88, 11.55], [1.85, 10.01, 13.4], [12.87, 4.69, 2.86], [2.02, 7.19, 1.19], [7.61, 14.63, 6.65], [5.18, 8.79, 0.77], [13.43, 9.68, 10.88], [8.95, 5.98, 6.17], [0.69, 0.72, 12.09], [1.29, 5.03, 7.98], [13.65, 12.51, 13.52], [10.67, 14.34, 13.75], [13.36, 7.89, 14.47], [4.09, 6.91, 12.25], [2.19, 1.21, 8.75], [6.67, 8.24, 9.76], [4.47, 3.94, 1.04]], "Te": [[4.88, 13.75, 9.8], [10.73, 9.11, 6.69], [5.29, 12.16, 13.71], [5.02, 11.62, 7.29], [5.61, 8.01, 7.31], [0.39, 12.77, 6.83], [5.61, 13.32, 3.21], [10.06, 10.31, 9.97], [14.27, 7.58, 4.74], [9.14, 7.7, 0.25], [7.88, 11.43, 8.54], [14.59, 13.6, 9.37], [2.01, 11.41, 2.88], [12.27, 11.78, 4.12], [14.73, 4.67, 4.63], [12.02, 14.41, 3.48], [10.72, 11.99, 6.46], [2.69, 0.33, 0.62], [14.5, 10.1, 6.76], [10.8, 10.74, 1.04], [11.6, 8.19, 4.23], [2.48, 7.94, 3.63], [9.77, 6.56, 9.63], [8.11, 12.97, 4.78], [5.15, 7.02, 4.14], [11.32, 5.94, 11.81], [3.15, 4.42, 3.15], [7.87, 14.27, 1.17], [4.01, 13.46, 5.58], [13.33, 1.01, 5.47], [9.59, 2.73, 11.98], [2.37, 9.25, 6.89], [1.06, 13.97, 2.52], [2.84, 1.99, 4.41], [11.74, 1.05, 11.95]]}}, "density": {"method": "The volume that VASP's r²SCAN+rVV10 gave after the learned potential's quench.", "known_error": "It was about 4% under the measured density in 32 chalcogenide glasses and films.", "g_per_cm3": 4.87}, "thermal_conductivity": {"method": "Calculated by the harmonic theory of Allen and Feldman, in r²SCAN+rVV10 without spin, by our plane-wave PAW DFT code. That relaxed the cell's atoms again at its volume, to 0.003 eV/Å, and found its force constants by perturbation theory, at 300 eV and Γ. They were interpolated to 4×4×4 wavevectors. The long-ranged forces of the Born charges are left out in this cell, where the filled and empty levels at that k-point, which may be a defect's, lie within 0.5 eV, and the levels there are smeared by 0.05 eV. A mode's diffusivity sums its couplings to the others by the heat flux, and we gave that sum's delta function a Gaussian's standard deviation of 0.32 meV, which is four spacings of the lower half of the modes. The modes have Bose–Einstein statistics, and the structure is frozen at every temperature. Anharmonicity, the long free paths of sound waves, any electrons' heat and a film's interfaces are left out.", "known_error": "It usually reads low, and it failed its check on changes. For about 35 chalcogenide glasses and films at room temperature, it gave a median of about 0.75 of the measured value, and 0.6 to 1.15 for eight in ten. Most bulk selenides read about 0.7, as did Ge₂Sb₂Te₅, the best-measured film, while one laboratory's films and two Te-rich glasses mostly read high. It followed the changes among bulk Ge–Ga–Se glasses, but among like tellurides it did worse than assuming none. Other temperatures are unchecked, and many such glasses soften or crystallise below 600 K.", "cautions": ["Some of these results are doubtful; see the notes after them."], "at_300_k_w_per_m_k": 0.127, "along_x_y_and_z_at_300_k_w_per_m_k": [0.117, 0.143, 0.122], "by_temperature_w_per_m_k": {"100 K": 0.12, "150 K": 0.124, "200 K": 0.126, "250 K": 0.127, "300 K": 0.127, "400 K": 0.128, "500 K": 0.128, "600 K": 0.128}, "notes_on_the_results": {"cautions": ["In this cell, some interpolated modes away from Γ are imaginary, and are left out."]}}, "run_times": ["r²SCAN+rVV10 relaxation, perturbation theory and Allen–Feldman sums in our DFT code (100 atoms): 2,590 s on 16 vCPUs (AMD EPYC)."]}